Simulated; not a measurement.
{"formula": "Y2TiSi2", "space_group": "P4/mbm", "property": "magnetic ground state among collinear orders", "method": {"name": "r²SCAN", "program": "dft", "known_error": "On metals with no moment on V to Ni or in an f shell in our tests, it told rightly whether a magnet has a net moment or is an antiferromagnet in 4 of 7, gave moments to 7 of 18 that have no magnetic order, and made weak magnets' moments several times too large. Its competing phases and elements may have used any of our builds. Put on one zero, their energies agreed within 0.13 meV per atom in nine of ten, but about one magnetic run in fifty ended in another state."}, "notes": ["The moments are spins alone, and a site's is that within a sphere whose radius is about 0.4 of its atom's shortest bond.", "r²SCAN can give a metal moments that are too large, or that the real one lacks, and can choose the wrong order."], "caution": "Some of these results are doubtful; see the notes after them.", "structure": {"cell": {"a": 7.094, "c": 4.227}, "sites": [["Y", "4g", 0.1791, 0.6791, 0], ["Ti", "2b", 0, 0, 0.5], ["Si", "4h", 0.3791, 0.8791, 0.5]], "relaxed_in": "r²SCAN", "starting_structure": "a calculated one from the Alexandria database"}, "values": {"magnetic_order": "antiferromagnetic", "kind_of_order_is_decided_in_this_method": true, "net_moment_μB_per_formula_unit": 0.0, "site_moments_μB": {"Ti": [1.42, -1.42], "Si": [0.03, -0.03]}, "list_of_orders": [{"order": "the ground state's order (spins opposed in all of the Ti–Ti pairs at 4.23 Å, none at 5.01 Å and none at 7.09 Å)", "energy_meV_per_magnetic_atom": -61}, {"order": "parallel spins", "energy_meV_per_magnetic_atom": 0}, {"order": "spins opposed in all of the Ti–Ti pairs at 4.23 Å, half at 5.01 Å and half at 7.09 Å", "energy_meV_per_magnetic_atom": 1.2}, {"order": "spins opposed in all of the Ti–Ti pairs at 4.23 Å, half at 5.01 Å and all at 7.09 Å", "energy_meV_per_magnetic_atom": 24}]}, "ground_state": {"method": "r²SCAN", "program": "dft", "energy_above_hull_meV_per_atom": 51}, "notes_on_the_results": {"notes": ["By their coarse meshes of k-points, the list's energies can be several meV off.", "Spins are opposed in all of the Ti–Ti pairs at 4.23 Å and in none at 5.02 Å. The spins form alternating (001) layers, 4.2 Å apart.", "This is the lowest state found from nine collinear starts. The list's distances and energies, per Ti, are from rougher runs with fewer k-points, on the structure relaxed from parallel spins. With the two compared states relaxed and with the full k-points, this state lies 61 meV per Ti below parallel spins. The list leaves out further states, from +48 up."]}}